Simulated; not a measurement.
{"formula": "K3InPa2Te6", "space_group": "C2/m", "property": "relaxed structure and formation energy", "method": {"name": "r²SCAN+rVV10", "program": "dft", "known_error": "On compounds of Pa to Cm in our tests, with or without rVV10, it missed over 50 measured formation enthalpies by 0.07 to 0.08 eV per atom and 147 volumes by 2.2% on average. Its competing phases and elements may have used any of our builds. Put on one zero, their energies agreed within 0.13 meV per atom in nine of ten, but about one magnetic run in fifty ended in another state."}, "notes": ["A learned potential took the relaxation's first steps, and DFT finished it. No distortion of lower symmetry was looked for, except any that an order of spins or orbitals brings, so the crystal may be unstable against one.", "The values with spin–orbit coupling rest on a further run, with no atom moved and the spins started along c. All the others leave it out. With Pa to Cm we haven't tested the coupling's effect on the formation energy against measurement, and it can differ much between functionals and between programs.", "The hull is built from a list of measured and predicted phases of these elements, in the same method. Most of those were relaxed by a learned potential and then loosely by DFT, which in a few left the potential's cell as it was.", "In our tests the cohesive energies of Th to Cm missed by up to 1 eV per atom.", "A label such as K1 counts that element's sites, in the structure's order.", "The formation energy is relative to bcc K, fcc In, tetragonal Pa and trigonal Te.", "Our list of phases has no other structure of this formula, so none was compared.", "Few compounds of Pa have been made, so a missing competing phase is likelier than usual.", "A partly filled 5f shell has several states in r²SCAN, and a calculation can end in one that is up to 0.1 eV per atom above the lowest, with another gap and another ranking of the magnetic orders.", "The moments on protactinium are the spins alone, without the orbital moment, which opposes the spin and is usually as large or larger. The real moments on protactinium, and their order, may be quite different, or they may vanish.", "Protactinium has no stable isotope, so this crystal is radioactive.", "Its gap is called direct or indirect in the zone of the magnetic cell, which is twice as large as the crystal's primitive cell and folds its bands.", "With moments on an open 5f shell, the gap in r²SCAN+rVV10 was typically one to two thirds of HSE06's in our tests, both without spin–orbit coupling, which may narrow them.", "r²SCAN+rVV10 can choose the wrong magnetic order, or give one to a crystal that really has none."], "caution": "Some of these results are doubtful; see the notes after them.", "values": {"formation_energy_eV_per_atom": -1.081, "energy_above_hull_meV_per_atom": 42, "cohesive_energy_eV_per_atom": 3.93, "band_gap_eV": 0.55, "gap_is_direct": false, "least_direct_gap_eV": 0.64, "density_g_per_cm3": 5.43, "volume_Å3_per_atom": 37.22, "magnetic_order": "antiferromagnetic", "kind_of_order_is_decided_in_this_method": true, "net_moment_μB_per_formula_unit": 0.0, "formation_energy_with_spin_orbit_eV_per_atom": -1.075, "band_gap_with_spin_orbit_eV": 0.52, "dimensions_of_bonding": 3, "is_polar": false, "nearest_neighbours_Å": {"Pa–Te": 2.94, "In–Te": 3.31, "K–Te": 3.42}, "neighbours": {"K1": "6 Te (4 at 3.42 and 2 at 3.51 Å) [KTe₆ octahedron, angles 81 to 99°]", "K2": "6 Te (1 at 3.47, 3 at 3.54 and 2 at 3.63 Å) [KTe₆ octahedron, angles 77 to 99°]", "In": "6 Te (4 at 3.31 and 2 at 3.43 Å) [InTe₆ octahedron, angles 79 to 101°]", "Pa": "6 Te at 2.94 to 3.19 Å [PaTe₆ octahedron, angles 84 to 95°]", "Te1": "2 Pa at 3.10 Å (95° apart), 1 In at 3.43 Å and 3 K at 3.54 Å", "Te2": "3 Pa (2 at 3.18 and 1 at 3.19 Å) and 3 K (1 at 3.51 and 2 at 3.63 Å)", "Te3": "1 Pa at 2.94 Å, 2 In at 3.31 Å and 3 K (2 at 3.42 and 1 at 3.47 Å)"}, "lowest_mixture_of_other_formulas": [{"formula": "K2PaTe3", "space_group": "C2/m", "share_of_atoms": 0.75, "formation_energy_eV_per_atom": -1.274, "structure_is_by_analogy": true}, {"formula": "PaTe2", "space_group": "Immm", "share_of_atoms": 0.125, "formation_energy_eV_per_atom": -1.044, "structure_is_by_analogy": true}, {"formula": "In4Te3", "space_group": "Pnnm", "share_of_atoms": 0.097, "formation_energy_eV_per_atom": -0.377, "structure_is_from": "the Materials Project"}, {"formula": "In", "share_of_atoms": 0.028}], "energy_above_that_mixture_meV_per_atom": 42}, "structure": {"cell": {"a": 20.594, "b": 4.578, "c": 9.75, "beta": 103.64}, "sites": [["K", "2a", 0, 0, 0], ["K", "4i", 0.3454, 0, 0.6602], ["In", "2c", 0, 0, 0.5], ["Pa", "4i", 0.3343, 0, 0.1658], ["Te", "4i", 0.1704, 0, 0.623], ["Te", "4i", 0.1751, 0, 0.0643], ["Te", "4i", 0.481, 0, 0.2478]], "relaxed_in": "r²SCAN+rVV10", "before_relaxation": {"source": "a calculated one from the Alexandria database", "space_group": "C2/m", "cell": {"a": 20.846, "b": 4.532, "c": 9.971, "beta": 104.94}, "sites": [["K", "2a", 0, 0, 0], ["K", "4i", 0.3449, 0, 0.6572], ["In", "2c", 0, 0, 0.5], ["Pa", "4i", 0.3319, 0, 0.1596], ["Te", "4i", 0.1702, 0, 0.6297], ["Te", "4i", 0.1755, 0, 0.0636], ["Te", "4i", 0.4782, 0, 0.2463]]}}, "notes_on_the_results": {"notes": ["Through its 6 Te, In shares edges with 2 In and 4 Pa. Through its 6 Te, Pa shares edges with 2 In and 4 Pa. That count leaves out K.", "Spin–orbit coupling changes the gap by at most a third, and on average narrows the direct gaps by under a third of the least one, so the bands are taken not to be inverted by it. Its band edges weren't searched for again with spin–orbit coupling, so its gap with that may be too wide."]}, "run_times": {"relaxation_and_ground_state": ["The learned potential PET-MAD, first guess at the structure, which DFT may not use (12 atoms): 12 s on 4 vCPUs (AMD EPYC).", "r²SCAN+rVV10 single point (12 atoms, 24 k-points, spin-polarised): 39 s on 4 vCPUs (Intel Xeon).", "r²SCAN+rVV10 single point, 15 runs (light settings): from 12 s (12 atoms, 108 k-points) to 1.8 min (24 atoms, 60 k-points, spin-polarised) on 16 vCPUs, summing to 9.3 min.", "r²SCAN+rVV10 relaxation, 4 runs (spin-polarised): from 61 s (12 atoms, 225 k-points, 2 steps) to 2.3 min (24 atoms, 24 k-points, 7 steps) on 16 vCPUs (Intel Xeon), summing to 6.7 min.", "r²SCAN+rVV10 single point, 2 runs (24 atoms, 54 k-points, spin-polarised, light settings): 81 s to 1.9 min each on 16 vCPUs (Intel Xeon).", "r²SCAN+rVV10 single point with band energies, 4 runs (24 atoms, spin-polarised): from 62 s (18 k-points, bands at 13 k-points) to 4.5 min (48 k-points, bands at 45 k-points) on 16 vCPUs (Intel Xeon), summing to 12 min.", "r²SCAN+rVV10+SOC single point with band energies (24 atoms, 18 k-points, bands at 13 k-points): 4.2 min on 16 vCPUs (Intel Xeon).", "Together these used 9.4 vCPU-hours."]}}